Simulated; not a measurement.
{"formula": "AuGe12Si16P3", "space_group": "P1", "property": "effective masses", "method": {"name": "r²SCAN without spin–orbit coupling or phonons, as the bare bands' conductivity masses, averaged over each edge's carriers at 300 K", "program": "The DFT code and BoltzTraP2 26.3.1"}, "notes": ["A carrier's mass is the harmonic mean over directions.", "The distance to the next band is the least at one k-point, among the states within 0.1 eV of the edge.", "Spin–orbit coupling on its heavy atoms can change the masses markedly.", "Coordinates of k are in the reciprocal axes of the conventional cell.", "The remaining notes are on the crystal's structure and ground state.", "In an intermetallic compound, boride, carbide or silicide of a transition metal, the gap in r²SCAN can be too wide as well as too narrow."], "caution": "Some of these results are doubtful; see the notes after them.", "values": {"electron_mass_mₑ": 0.33, "electron_masses_by_direction_mₑ": {"along [011]": 0.15, "at 29° from [11−1]": 0.71, "at 13° from [1−11]": 1.1}, "electron_density_of_states_mass_mₑ": 0.47, "effective_density_of_conduction_states_at_300_K_per_cm3": 8.1e+18, "conduction_bottom_at": "zone-boundary point k = (0.5, 0, 0)", "distance_to_the_next_conduction_band_eV": 0.24, "hole_mass_mₑ": 0.47, "hole_masses_by_direction_mₑ": {"at 14° from c": 0.29, "at 25° from [11−1]": 0.52, "at 5° from [1−10]": 1.0}, "hole_density_of_states_mass_mₑ": 0.6, "effective_density_of_valence_states_at_300_K_per_cm3": 1.2e+19, "valence_top_at": "Γ", "distance_to_the_next_valence_band_eV": 0.03}, "structure": {"cell": {"a": 6.746, "b": 10.312, "c": 10.318, "alpha": 81.79, "beta": 83.81, "gamma": 71.05}, "sites": [["Au", "1a", 0.0025, 0.0001, -0.0016], ["Ge", "1a", 0.3565, 0.8027, 0.343], ["Ge", "1a", 0.359, 0.6727, 0.7195], ["Ge", "1a", 0.3691, 0.29, 0.8486], ["Ge", "1a", 0.4895, 0.1846, 0.4176], ["Ge", "1a", 0.4971, 0.5624, 0.2954], ["Ge", "1a", 0.5029, 0.0498, 0.7939], ["Ge", "1a", 0.8637, 0.3545, 0.6553], ["Ge", "1a", 0.8649, 0.6155, 0.9112], ["Ge", "1a", 0.8811, 0.9842, 0.7858], ["Ge", "1a", 0.9808, 0.3756, 0.8658], ["Ge", "1a", 0.9876, 0.1196, 0.5964], ["Ge", "1a", 0.9906, 0.5025, 0.4829], ["Si", "1a", 0.361, 0.5525, 0.0918], ["Si", "1a", 0.3615, 0.0432, 0.5917], ["Si", "1a", 0.365, 0.1708, 0.2078], ["Si", "1a", 0.3664, 0.4212, 0.468], ["Si", "1a", 0.4885, 0.4334, 0.6723], ["Si", "1a", 0.4943, 0.8134, 0.5468], ["Si", "1a", 0.5002, 0.3178, 0.0473], ["Si", "1a", 0.5056, 0.9322, 0.1678], ["Si", "1a", 0.8647, 0.7353, 0.5346], ["Si", "1a", 0.8667, 0.1077, 0.3917], ["Si", "1a", 0.8702, 0.8585, 0.1607], ["Si", "1a", 0.8753, 0.479, 0.2786], ["Si", "1a", 0.9797, 0.8725, 0.3621], ["Si", "1a", 0.9799, 0.7556, 0.7336], ["Si", "1a", 0.9869, 0.6295, 0.1172], ["Si", "1a", 0.9895, 0.2511, 0.2258], ["P", "1a", 0.374, 0.9175, 0.9732], ["P", "1a", 0.4883, 0.6941, 0.9272], ["P", "1a", 0.8609, 0.2372, 0.0348]], "relaxed_in": "r²SCAN", "starting_structure": "a calculated one from the Open Quantum Materials Database"}, "ground_state": {"method": "r²SCAN", "program": "dft", "energy_above_hull_meV_per_atom": 72, "magnetic_order": "none"}, "notes_on_the_results": {"notes": ["The gap of these bands, 0.13 eV, is well under HSE06's with spin–orbit coupling, 0.43, so a light band's mass is probably too light.", "The remaining notes are on the crystal's structure and ground state.", "The ground state's band edges weren't searched for again with spin–orbit coupling, so its gap with that may be too wide."], "on_the_method": {"known_error": "These bands' gap is far from HSE06's, which our tests don't cover, and a light band's mass can then be off by a factor of two or more."}}, "run_times": {"this_property": ["r²SCAN single point with band energies, 6 runs (32 atoms, 40 k-points): from 24 s (bands at 14 k-points) to 3.1 min (bands at 320 k-points) on 16 vCPUs (AMD EPYC), summing to 11 min.", "BoltzTraP2, band interpolation and Boltzmann transport (32 atoms, 6 bands, 580 irreducible k-points): 27 s on 4 vCPUs (AMD EPYC).", "Together these used 3.0 vCPU-hours."]}}